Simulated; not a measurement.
{"formula": "CuPdBr4", "space_group": "C2/m", "property": "magnetic ground state among collinear orders", "method": {"name": "r²SCAN+U+rVV10 (U = 3 eV on Cu)", "program": "dft", "known_error": "It can choose the wrong order, or give one to a crystal that really has none, and on three antiferromagnets of divalent Cu in our tests, r²SCAN with a U made the strongest coupling 1.3 to 1.9 times the measured one. Its competing phases and elements may have used any of our builds. Put on one zero, their energies agreed within 0.13 meV per atom in nine of ten, but about one magnetic run in fifty ended in another state."}, "notes": ["The moments are spins alone, and a site's is that within a sphere whose radius is about 0.4 of its atom's shortest bond.", "A label such as Br2 counts that element's sites, in the structure's order.", "In our tests on five chlorides and bromides, the gap in r²SCAN with a U was up to 1.5 eV too narrow.", "Where Cu is beyond divalent, the gap and the moments can be false: r²SCAN with a U gave both to LaCuO₃, whose films are paramagnetic metals (Wang et al., arXiv:2504.07369, 2025)."], "caution": "Some of these results are doubtful; see the notes after them.", "structure": {"cell": {"a": 12.193, "b": 3.507, "c": 7.417, "beta": 90.27}, "sites": [["Cu", "2a", 0, 0, 0], ["Pd", "2d", 0, 0.5, 0.5], ["Br", "4i", 0.1227, 0, 0.6127], ["Br", "4i", 0.3752, 0, 0.9087]], "relaxed_in": "r²SCAN+U+rVV10 (U = 3 eV on Cu)", "starting_structure": "a calculated one from the Alexandria database"}, "values": {"magnetic_order": "antiferromagnetic", "kind_of_order_is_decided_in_this_method": true, "net_moment_μB_per_formula_unit": 0.0, "site_moments_μB": {"Cu": [0.46, -0.46], "Br2": [0.17, -0.17, 0.0]}, "list_of_orders": [{"order": "the ground state's order (spins opposed in half of the Cu–Cu pairs at 3.52 Å, 1/4 at 6.32 Å and all at 7.40 Å)", "energy_meV_per_magnetic_atom": -16.6}, {"order": "spins opposed in half of the Cu–Cu pairs at 3.52 Å, 3/4 at 6.32 Å and none at 7.40 Å", "energy_meV_per_magnetic_atom": -14.8}, {"order": "spins opposed in none of the Cu–Cu pairs at 3.52 Å, all at 6.32 Å and all at 7.40 Å", "energy_meV_per_magnetic_atom": -1.8}, {"order": "spins opposed in none of the Cu–Cu pairs at 3.52 Å, all at 6.32 Å and none at 7.40 Å", "energy_meV_per_magnetic_atom": -1.6}, {"order": "parallel spins", "energy_meV_per_magnetic_atom": 0}, {"order": "spins opposed in all of the Cu–Cu pairs at 3.52 Å, half at 6.32 Å and none at 7.40 Å", "energy_meV_per_magnetic_atom": 13.3}]}, "ground_state": {"method": "r²SCAN+U+rVV10", "program": "dft", "energy_above_hull_meV_per_atom": 27}, "notes_on_the_results": {"notes": ["By their coarse meshes of k-points, the list's energies can be several meV off.", "Spins are opposed in half of the Cu–Cu pairs at 3.51 Å.", "This is the lowest state found from 13 collinear starts. The list's distances and energies, per Cu, are from rougher runs with fewer k-points, on the structure relaxed from parallel spins. With the two compared states relaxed and with the full k-points, this state lies 17.6 meV per Cu below parallel spins. The list leaves out further states, from −0.1 up.", "The electrons with a U may settle in several states, and this is the lowest that a search found in this cell."]}}